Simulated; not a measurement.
{"property": "how strain changes a hop's barrier", "host": "In0.5Ga0.5As ordered in (001) planes", "formula": "InGaAs2", "defect": "an interstitial Ag", "symbol": "Ag_i", "method": "Plane-wave PAW DFT, in a supercell of 256 sites with one k-point away from Γ, Gaussian smearing of 0.01 eV and no symmetry, at 0 K and without vibrations, dispersion or spin–orbit coupling. The starts are the lowest form and the highest saddle of the lowest path for long-range travel that a search with elastic bands had found in r²SCAN, without strain and with an older build. r²SCAN relaxed the atoms to 0.005 eV/Å without strain, and to 0.01 at each strain of the series. The saddle, to twice those forces, came from a minimum-mode search that tested its curvature and order once but not its ends, and was mostly followed by relaxations across that mode and our own Newton steps along it. HSE06 and PBEsol each moved the atoms again, without strain. Each method has its own lattice and elastic constants, and its cutoff's middle is 450 eV in r²SCAN, 390 eV in HSE06 and 390 eV in PBEsol. Each relaxed cell was searched for lower electronic states. A strained one starts from the unstrained structure and magnetic order, so another form may come lower under strain. Dipoles come from the stress less the perfect supercell's, averaged over the defect's own symmetry. Charged formation energies have Kumagai and Oba's correction, with r²SCAN's static permittivity and its slope in the strain. Their dipoles take the band edge's own slope, in place of the program's estimated offset. A barrier is a plain difference of energies.", "known_error": "This kind missed its check against measurements. The main methods missed five measured migration volumes, all small, by 93% of their mean size on average. Only one was in a host with a gap, germanium, where r²SCAN has the right sign but over twice the size. No saddle's anisotropy was checked. A migration volume can depend on the supercell's size, mostly in oxides and Ge. In r²SCAN a larger supercell changed 13 of 77 migration volumes by over 10% and 0.5 Å³, with a median of 19% among those. Ten of them were among the 32 in oxides, and two among the five in Ge.", "definitions": "Strain and stress are positive in tension. The conventional cell's a lies along x and its b in the plane of x and y, and tensors are listed as xx, yy, zz, yz, xz and xy. The elastic dipole is minus the formation energy's slope in the strain, with the atoms' chemical potentials fixed. The relaxation volume is that energy's slope in the pressure, where 1 Å³ is 6.24 meV/GPa. It's the crystal's change of volume at a fixed number of sites. An atom's listed neighbours are only its nearest, and may leave out bonds that are over about a tenth longer. This ordered cell's [1 0 0] is zinc blende's [1 1 0]. A charged defect's values depend on where its electrons go, and have the Fermi level tied to the valence band's top unless they name the conduction band. Where a strain splits either edge, dipoles and slopes take its mean. The barrier is the saddle's energy over the lowest form's, which needn't lie beside it, and leaves out the defect's formation. The migration dipole is the saddle's less the mean over the lowest form's orientations, and a positive migration volume means that pressure raises the barrier. Under biaxial strain the crystal is a film on the named plane with a free face, and under uniaxial stress a bar along the named direction with free sides, both by linear elasticity. Slopes are for the printed orientation under each equivalent plane or direction. The series takes at each sign the one that lowers the energy most, as if the defect could turn, and does so for the form and the saddle separately, so it gives the easiest copy of this hop, which needn't be enough for long-range travel. The barrier's slopes hold only while a strain splits the lowest form's orientations by less than kT.", "notes": ["Another path's top lay within 0.15 eV of this saddle, and could come lower under strain.", "This charge needn't be the stable one at a given Fermi level."], "host_crystal": {"space_group": "P-4m2", "a_b_c_Å": {"r²SCAN": [4.153, 4.153, 5.922], "HSE06": [4.16, 4.16, 5.926], "PBEsol": [4.144, 4.144, 5.903]}, "volume_per_atom_Å3": {"r²SCAN": 25.54, "HSE06": 25.64, "PBEsol": 25.35}, "bulk_modulus_GPa": {"r²SCAN": 64, "HSE06": 64, "PBEsol": 61}, "elastic_constants_in_r²SCAN_GPa": {"C11": 118, "C12": 25, "C13": 48, "C33": 99, "C44": 46, "C66": 24}, "band_gap_eV": {"r²SCAN": 0.3, "HSE06": 0.61}, "gap_under_pressure_meV_per_GPa": {"r²SCAN": 96.0, "HSE06": 103.9}}, "lowest_form": {"charge": 1, "net_spin_μB": 0, "structure_in_r²SCAN": {"point_group_within_0.04_Å": "-42m", "in_words": "One Ag lies between the sites, with 4 As at 2.70 Å, 4 In at 3.02 Å and 2 Ga at 3.02 Å.", "nearest_atoms_Å": ["Ag 0.00 0.00 0.00", "As 0.00 -2.14 -1.65", "As -2.14 0.00 1.65", "As 2.14 0.00 1.65", "As 0.00 2.14 -1.65", "In 2.13 -2.13 0.00", "Ga 0.00 0.00 -3.02", "In -2.13 -2.13 0.00", "Ga 0.00 0.00 3.02", "In 2.13 2.13 0.00", "In -2.13 2.13 0.00"]}, "Bader_charges_and_volumes_in_r²SCAN": "Ag +0.12 e and 19.2 Å³; the perfect host's As -0.80 e and 30.9 Å³; the perfect host's Ga +0.78 e and 17.3 Å³; the perfect host's In +0.83 e and 22.9 Å³", "elastic_dipole_eV": {"r²SCAN": [7.6, 7.6, 4.1, 0.0, 0.0, 0.0], "HSE06": [7.6, 7.6, 4.0, 0.0, 0.0, 0.0]}, "relaxation_volume_Å3": {"r²SCAN": 16.4, "HSE06": 16.2}, "relaxation_volume_with_the_Fermi_level_at_the_conduction_band_Å3": {"r²SCAN": 31.8, "HSE06": 32.9}}, "saddle": {"charge": 1, "net_spin_μB": 0, "structure_in_r²SCAN": {"point_group_within_0.04_Å": "m", "in_words": "One Ag lies between the sites, with 1 Ga at 2.59 Å, 3 As at 2.63 to 2.68 Å and 2 In at 2.69 Å.", "nearest_atoms_Å": ["Ag 0.00 0.00 0.00", "Ga 0.00 1.35 2.21", "As -2.18 1.29 0.71", "As 2.18 1.29 0.71", "As 0.00 -0.86 -2.54", "In 2.33 -0.90 -1.01", "In -2.33 -0.90 -1.01"]}, "Bader_charges_and_volumes_in_r²SCAN": "Ag +0.09 e and 19.5 Å³", "elastic_dipole_eV": {"r²SCAN": [10.7, 7.1, 5.5, 0.7, 0.0, 0.0], "HSE06": [10.7, 7.1, 5.5, 0.8, 0.0, 0.0]}, "relaxation_volume_Å3": {"r²SCAN": 19.6, "HSE06": 19.6}, "relaxation_volume_with_the_Fermi_level_at_the_conduction_band_Å3": {"r²SCAN": 35.0, "HSE06": 36.2}}, "hop": {"largest_moves_between_its_ends": "Ag by (0.0, -2.1, 1.5) Å", "barrier_eV": {"r²SCAN": 0.32, "HSE06": 0.36, "PBEsol": 0.34}, "migration_dipole_eV": {"r²SCAN": [3.0, -0.6, 1.3, 0.7, 0.0, 0.0], "HSE06": [3.1, -0.5, 1.4, 0.8, 0.0, 0.0], "PBEsol": [2.8, -0.3, 1.4, 0.5, 0.0, 0.0]}, "migration_volume_Å3": {"r²SCAN": 3.2, "HSE06": 3.4, "PBEsol": 3.4}, "slopes_of_the_barrier": {"meV_per_%_of_biaxial_strain": {"(0 0 1)": {"r²SCAN": -12, "HSE06": -13, "PBEsol": -10}}, "meV_per_%_of_strain_under_uniaxial_stress": {"[1 0 0]": {"r²SCAN": -24, "HSE06": -25, "PBEsol": -22}, "[0 1 0]": {"r²SCAN": 12, "HSE06": 12, "PBEsol": 12}}}, "classical_rates_with_an_assumed_prefactor_of_1e13_per_s": {"at_400_°C": {"log10_of_hops_per_s": {"r²SCAN": 10.6, "HSE06": 10.3, "PBEsol": 10.4}, "factor_at_1_GPa_of_pressure": {"r²SCAN": 0.71, "HSE06": 0.7, "PBEsol": 0.69}, "range_of_the_methods_in_decades": 0.3}}}, "agreement_of_the_methods": "Each of the defect's volumes and slopes has 2 to 3 methods. Of the 8 that aren't close to zero, they agree on every sign, and their range is a median 3% of the largest size.", "series_in_r²SCAN": {"hydrostatic_pressure": {"volume_change_%": [-1.5, 0.0, 1.5], "pressure_GPa": [1.0, 0.0, -0.92], "lowest_form": {"mean_distance_from_Ag_to_its_4_nearest_As_Å": [2.692, 2.7, 2.709]}, "saddle": {"mean_distance_from_Ag_to_its_1_nearest_Ga_Å": [2.581, 2.589, 2.598]}, "barrier_eV": [0.339, 0.319, 0.3]}, "biaxial_strain_on_(0 0 1)": {"strain_%": [-2.0, -1.0, 0.0, 1.0, 2.0], "stress_GPa": [-2.09, -1.0, 0.0, 0.94, 1.8], "volume_change_per_unit_strain": 1.04, "lowest_form": {"mean_distance_from_Ag_to_its_4_nearest_As_Å": [2.689, 2.695, 2.7, 2.706, 2.712]}, "saddle": {"mean_distance_from_Ag_to_its_1_nearest_Ga_Å": [2.611, 2.599, 2.589, 2.583, 2.576]}, "barrier_eV": [0.346, 0.332, 0.319, 0.308, 0.297]}, "uniaxial_stress_along_[1 0 0]_unless_another_is_named": {"strain_%": [-1.0, 0.0, 1.0], "stress_GPa": [-0.98, 0.0, 0.93], "volume_change_per_unit_strain": 0.51, "lowest_form": {"mean_distance_from_Ag_to_its_4_nearest_As_Å": [2.698, 2.7, 2.703]}, "saddle": {"direction": ["[0 1 0]", null, "[1 0 0]"], "mean_distance_from_Ag_to_its_1_nearest_Ga_Å": [2.587, 2.589, 2.582]}, "barrier_eV": [0.307, 0.319, 0.296]}}, "run_times": ["r²SCAN relaxation and search for lower states of the perfect supercell, in the DFT code (256 atoms): 312 s on 32 vCPUs (AMD EPYC).", "r²SCAN relaxation and search for lower states, in the DFT code (257 atoms): 652 s on 32 vCPUs (AMD EPYC).", "r²SCAN relaxations and searches for lower states under strain of the perfect supercell, in the DFT code, 4 runs (256 atoms): 576 to 941 s each on 32 vCPUs (AMD EPYC).", "r²SCAN relaxations and searches for lower states under strain, in the DFT code (257 atoms): 3,301 s on 32 vCPUs (AMD EPYC).", "r²SCAN saddle search and search for lower states, in the DFT code (257 atoms): 2,312 s on 32 vCPUs (AMD EPYC).", "r²SCAN saddle searches and searches for lower states under strain, in the DFT code (257 atoms): 3,864 s on 32 vCPUs (AMD EPYC).", "HSE06 relaxation and search for lower states of the perfect supercell, in the DFT code (256 atoms): 104 s on one H200.", "HSE06 relaxation and search for lower states, in the DFT code (257 atoms): 113 s on one H100.", "HSE06 saddle search and search for lower states, in the DFT code (257 atoms): 157 s on one H100.", "PBEsol relaxation and search for lower states of the perfect supercell, in the DFT code (256 atoms): 207 s on 32 vCPUs (AMD EPYC).", "PBEsol relaxation and search for lower states, in the DFT code (257 atoms): 352 s on 32 vCPUs (AMD EPYC).", "PBEsol saddle search and search for lower states, in the DFT code (257 atoms): 645 s on 32 vCPUs (AMD EPYC 9755)."]}